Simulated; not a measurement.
{"material": "Cd₀.₁₂₅Zn₀.₈₇₅O/Mg₀.₂₅Zn₀.₇₅O on GaN(10−10)", "family": "junctions of wurtzite nitrides and oxides", "design": {"substrate": "GaN", "face": "10-10", "first": "Cd0.125Zn0.875O", "second": "Mg0.25Zn0.75O"}, "junction": "Cd₀.₁₂₅Zn₀.₈₇₅O/Mg₀.₂₅Zn₀.₇₅O on GaN(10−10)", "substrate": "GaN", "face": "10-10", "method": "VASP. Each layer is strained to the substrate's lattice and relaxed in r²SCAN+rVV10. Its band edges are HSE06's, plus the shift that spin–orbit coupling gives the valence edge in r²SCAN. A superlattice of the two, relaxed in r²SCAN, lines them up. An alloy's conduction edge is the centre of its lowest unfolded valley.", "check_against_measurements": {"summary": "Against ten measured wurtzite junctions, all with GaN or ZnO as one side, changes in the barrier for holes were worse than predicting none. That comes from ScAlN on GaN, which missed a second-hand value (Jin et al., 2020, as quoted by Lonergan et al., 2026) by 0.79 eV. Our DFT code gives the same barrier within 0.01, and the cause is unchecked. Scandium was left out of these rules after that was seen. The other nine missed by 0.07 on average, where their measured barriers average only 0.11 and none is over 0.25, so they miss the bar too. Of four barriers for electrons, two came out at about half the measured value, and one at over twice it. Larger barriers are unchecked, and the gaps weren't scored.", "properties": {"barrier for electrons": {"bar": "missed, with only four measured junctions against the six needed, which were 0.18 eV off on barriers that average 0.33", "least_change_taken_as_resolved": "0.35 eV"}, "barrier for holes": {"bar": "missed, with an error in a change of 0.25 eV, or 0.09 without one junction with scandium, where predicting no change has 0.17 and the bar is half of that", "least_change_taken_as_resolved": "0.35 eV"}}, "failed": {"barrier for holes, counting one junction with scandium, which was then left out of the family": "an error in a change of 0.25 eV, against a bar of 0.09 and 0.17 for predicting no change"}}, "limits": "The atoms are at rest and the interfaces abrupt. Each layer is taken as coherent and uniform, whether or not it could be grown so. This method's gaps are mostly too small, by up to about 0.3 eV in cubic III–V compounds, 0.5 in cubic II–VI ones and 0.9 in ZnO, so it can close a narrow gap that is really open. An alloy's small cell can split its top valence bands without any strain, which lifts its valence edge. The small cell also mixes the valleys, so the conduction edge can lie 0.3 eV above the cell's lowest level, and is then uncertain by about 0.1.", "definition": "A barrier is the step in energy that a carrier meets in passing from the first layer into the second, as the mean of the superlattice's two interfaces. For electrons it is the second layer's conduction edge less the first's, and for holes the first layer's valence edge less the second's.", "barriers_eV": {"HSE06": {"electrons": 0.588, "holes": 0.311}, "HSE06 with spin–orbit coupling": {"electrons": 0.588, "holes": 0.308}}, "alignment_as_calculated": "of type I, with both carriers in the first layer, though its smaller barrier is near enough to zero for the method's error to change the type", "first_layer": {"material": "Cd0.125Zn0.875O", "cell": "one special quasirandom structure of 32 atoms", "unstrained_a_by_Vegards_law_A": 3.274, "mean_strain_in_plane_percent": -2.44, "strain_along_growth_axis_percent": 3.01, "mean_tensile_stress_in_plane_GPa": -3.7, "mean_bond_lengths_A": {"Cd–O": 2.151, "Zn–O": 1.968}, "band_gap_eV": {"HSE06": 2.138, "HSE06 with spin–orbit coupling": 2.134}, "HSE06_valleys_above_conduction_edge_eV": {"Γ": [0.0], "U": [4.77, 4.86, 4.77], "M": [5.13, 5.32, 5.13], "K": [6.77]}, "r2SCAN_splitting_of_top_two_valence_bands_by_strain_and_the_cells_low_symmetry_eV": 0.142, "structure_before_relaxing": {"cell_A": [[10.362, 0.0, 0.0], [0.0, 6.364, 0.0], [0.0, -3.182, 5.756]], "symbols": ["Cd", "O", "Zn", "O", "Zn", "O", "Cd", "O", "Zn", "O", "Zn", "O", "Zn", "O", "Zn", "O", "Zn", "O", "Zn", "O", "Zn", "O", "Zn", "O", "Zn", "O", "Zn", "O", "Zn", "O", "Zn", "O"], "positions_A": [[1.295, 0.0, 1.919], [3.238, 0.0, 1.919], [3.886, 1.591, 0.959], [0.648, 1.591, 0.959], [1.295, -1.591, 4.796], [3.238, -1.591, 4.796], [3.886, 0.0, 3.837], [0.648, 0.0, 3.837], [1.295, 3.182, 1.919], [3.238, 3.182, 1.919], [3.886, 4.773, 0.959], [0.648, 4.773, 0.959], [1.295, 1.591, 4.796], [3.238, 1.591, 4.796], [3.886, 3.182, 3.837], [0.648, 3.182, 3.837], [6.476, 0.0, 1.919], [8.419, 0.0, 1.919], [9.067, 1.591, 0.959], [5.829, 1.591, 0.959], [6.476, -1.591, 4.796], [8.419, -1.591, 4.796], [9.067, 0.0, 3.837], [5.829, 0.0, 3.837], [6.476, 3.182, 1.919], [8.419, 3.182, 1.919], [9.067, 4.773, 0.959], [5.829, 4.773, 0.959], [6.476, 1.591, 4.796], [8.419, 1.591, 4.796], [9.067, 3.182, 3.837], [5.829, 3.182, 3.837]]}, "structure_after_relaxing": {"cell_A": [[10.362, 0.0, 0.0], [0.0, 6.364, 0.0], [0.0, -3.182, 5.841]], "symbols": ["Cd", "O", "Zn", "O", "Zn", "O", "Cd", "O", "Zn", "O", "Zn", "O", "Zn", "O", "Zn", "O", "Zn", "O", "Zn", "O", "Zn", "O", "Zn", "O", "Zn", "O", "Zn", "O", "Zn", "O", "Zn", "O"], "positions_A": [[1.246, 0.001, 1.999], [3.414, 0.0, 1.837], [3.913, 1.627, 0.929], [0.579, 1.712, 0.888], [1.211, -1.618, 4.906], [3.175, -1.7, 4.977], [3.938, -0.001, 3.902], [0.578, -0.001, 4.027], [1.281, 3.182, 1.953], [3.274, 3.183, 1.981], [3.914, 4.738, 0.929], [0.578, 4.653, 0.889], [1.211, 1.614, 4.908], [3.175, 1.697, 4.977], [3.823, 3.18, 3.881], [0.671, 3.18, 3.829], [6.501, -0.0, 1.915], [8.486, 0.003, 1.971], [8.993, 1.623, 0.953], [5.893, 1.603, 0.921], [6.497, -1.632, 4.884], [8.456, -1.622, 4.901], [8.968, 0.001, 3.896], [6.115, -0.003, 3.845], [6.434, 3.184, 1.984], [8.397, 3.185, 2.004], [8.993, 4.748, 0.954], [5.893, 4.762, 0.919], [6.498, 1.626, 4.881], [8.456, 1.624, 4.901], [9.058, 3.182, 3.858], [5.809, 3.18, 3.861]]}}, "second_layer": {"material": "Mg0.25Zn0.75O", "cell": "one special quasirandom structure of 32 atoms", "unstrained_a_by_Vegards_law_A": 3.23, "mean_strain_in_plane_percent": -1.02, "strain_along_growth_axis_percent": 1.26, "mean_tensile_stress_in_plane_GPa": -1.5, "mean_bond_lengths_A": {"Mg–O": 1.955, "Zn–O": 1.969}, "band_gap_eV": {"HSE06": 3.037, "HSE06 with spin–orbit coupling": 3.029}, "HSE06_valleys_above_conduction_edge_eV": {"Γ": [0.0], "U": [4.52, 4.59, 4.55], "M": [5.1, 5.27, 5.13], "K": [6.23]}, "r2SCAN_splitting_of_top_two_valence_bands_by_strain_and_the_cells_low_symmetry_eV": 0.073, "structure_before_relaxing": {"cell_A": [[10.362, 0.0, 0.0], [0.0, 6.364, 0.0], [0.0, -3.182, 5.629]], "symbols": ["Mg", "O", "Zn", "O", "Zn", "O", "Mg", "O", "Zn", "O", "Zn", "O", "Zn", "O", "Zn", "O", "Zn", "O", "Zn", "O", "Zn", "O", "Zn", "O", "Mg", "O", "Zn", "O", "Mg", "O", "Zn", "O"], "positions_A": [[1.295, 0.0, 1.876], [3.238, 0.0, 1.876], [3.886, 1.591, 0.938], [0.648, 1.591, 0.938], [1.295, -1.591, 4.691], [3.238, -1.591, 4.691], [3.886, 0.0, 3.753], [0.648, 0.0, 3.753], [1.295, 3.182, 1.876], [3.238, 3.182, 1.876], [3.886, 4.773, 0.938], [0.648, 4.773, 0.938], [1.295, 1.591, 4.691], [3.238, 1.591, 4.691], [3.886, 3.182, 3.753], [0.648, 3.182, 3.753], [6.476, 0.0, 1.876], [8.419, 0.0, 1.876], [9.067, 1.591, 0.938], [5.829, 1.591, 0.938], [6.476, -1.591, 4.691], [8.419, -1.591, 4.691], [9.067, 0.0, 3.753], [5.829, 0.0, 3.753], [6.476, 3.182, 1.876], [8.419, 3.182, 1.876], [9.067, 4.773, 0.938], [5.829, 4.773, 0.938], [6.476, 1.591, 4.691], [8.419, 1.591, 4.691], [9.067, 3.182, 3.753], [5.829, 3.182, 3.753]]}, "structure_after_relaxing": {"cell_A": [[10.362, 0.0, 0.0], [0.0, 6.364, 0.0], [0.0, -3.182, 5.665]], "symbols": ["Mg", "O", "Zn", "O", "Zn", "O", "Mg", "O", "Zn", "O", "Zn", "O", "Zn", "O", "Zn", "O", "Zn", "O", "Zn", "O", "Zn", "O", "Zn", "O", "Mg", "O", "Zn", "O", "Mg", "O", "Zn", "O"], "positions_A": [[1.268, 0.003, 1.884], [3.229, 0.0, 1.921], [3.873, 1.57, 0.934], [0.661, 1.59, 0.929], [1.277, -1.586, 4.734], [3.254, -1.583, 4.737], [3.874, -0.006, 3.767], [0.677, 0.003, 3.747], [1.29, 3.184, 1.885], [3.268, 3.181, 1.906], [3.877, 4.794, 0.941], [0.665, 4.779, 0.928], [1.287, 1.589, 4.734], [3.266, 1.578, 4.737], [3.87, 3.183, 3.783], [0.668, 3.182, 3.755], [6.464, -0.007, 1.899], [8.447, -0.003, 1.91], [9.049, 1.601, 0.937], [5.849, 1.594, 0.93], [6.453, -1.592, 4.72], [8.433, -1.594, 4.737], [9.064, 0.002, 3.781], [5.833, 0.013, 3.764], [6.441, 3.188, 1.896], [8.406, 3.182, 1.908], [9.056, 4.76, 0.932], [5.852, 4.769, 0.92], [6.456, 1.598, 4.726], [8.418, 1.591, 4.738], [9.058, 3.176, 3.763], [5.847, 3.174, 3.754]]}}, "superlattice_before_relaxing": {"cell_A": [[10.362, 0.0, 0.0], [0.0, 6.364, 0.0], [0.0, 0.0, 23.012]], "symbols": ["Cd", "O", "Zn", "O", "Zn", "O", "Cd", "O", "Zn", "O", "Zn", "O", "Zn", "O", "Zn", "O", "Zn", "O", "Zn", "O", "Zn", "O", "Zn", "O", "Zn", "O", "Zn", "O", "Zn", "O", "Zn", "O", "Cd", "O", "Zn", "O", "Zn", "O", "Cd", "O", "Zn", "O", "Zn", "O", "Zn", "O", "Zn", "O", "Zn", "O", "Zn", "O", "Zn", "O", "Zn", "O", "Zn", "O", "Zn", "O", "Zn", "O", "Zn", "O", "Mg", "O", "Zn", "O", "Zn", "O", "Mg", "O", "Zn", "O", "Zn", "O", "Zn", "O", "Zn", "O", "Zn", "O", "Zn", "O", "Zn", "O", "Zn", "O", "Mg", "O", "Zn", "O", "Mg", "O", "Zn", "O", "Mg", "O", "Zn", "O", "Zn", "O", "Mg", "O", "Zn", "O", "Zn", "O", "Zn", "O", "Zn", "O", "Zn", "O", "Zn", "O", "Zn", "O", "Zn", "O", "Mg", "O", "Zn", "O", "Mg", "O", "Zn", "O"], "positions_A": [[1.246, 0.001, 1.999], [3.414, 0.0, 1.837], [3.913, 1.627, 0.929], [0.579, 1.712, 0.888], [1.211, 4.746, 4.906], [3.175, 4.664, 4.977], [3.938, 6.363, 3.902], [0.578, 6.363, 4.027], [1.281, 3.182, 1.953], [3.274, 3.183, 1.981], [3.914, 4.738, 0.929], [0.578, 4.653, 0.889], [1.211, 1.614, 4.908], [3.175, 1.697, 4.977], [3.823, 3.18, 3.881], [0.671, 3.18, 3.829], [6.501, 6.364, 1.915], [8.486, 0.003, 1.971], [8.993, 1.623, 0.953], [5.893, 1.603, 0.921], [6.497, 4.732, 4.884], [8.456, 4.742, 4.901], [8.968, 0.001, 3.896], [6.115, 6.361, 3.845], [6.434, 3.184, 1.984], [8.397, 3.185, 2.004], [8.993, 4.748, 0.954], [5.893, 4.762, 0.919], [6.498, 1.626, 4.881], [8.456, 1.624, 4.901], [9.058, 3.182, 3.858], [5.809, 3.18, 3.861], [1.246, 3.183, 7.84], [3.414, 3.182, 7.678], [3.913, 4.809, 6.77], [0.579, 4.894, 6.729], [1.211, 1.564, 10.748], [3.175, 1.482, 10.818], [3.938, 3.181, 9.743], [0.578, 3.181, 9.869], [1.281, 0.0, 7.794], [3.274, 0.001, 7.822], [3.914, 1.556, 6.77], [0.578, 1.471, 6.731], [1.211, 4.796, 10.749], [3.175, 4.879, 10.818], [3.823, 6.362, 9.722], [0.671, 6.362, 9.67], [6.501, 3.182, 7.756], [8.486, 3.185, 7.812], [8.993, 4.805, 6.794], [5.893, 4.785, 6.762], [6.497, 1.55, 10.725], [8.456, 1.56, 10.742], [8.968, 3.183, 9.737], [6.115, 3.179, 9.687], [6.434, 0.002, 7.825], [8.397, 0.003, 7.845], [8.993, 1.566, 6.795], [5.893, 1.58, 6.76], [6.498, 4.808, 10.723], [8.456, 4.806, 10.743], [9.058, 0.0, 9.699], [5.809, 6.362, 9.703], [1.268, 0.003, 13.567], [3.229, 0.0, 13.604], [3.873, 1.57, 12.617], [0.661, 1.59, 12.612], [1.277, 4.778, 16.416], [3.254, 4.781, 16.42], [3.874, 6.358, 15.45], [0.677, 0.003, 15.43], [1.29, 3.184, 13.568], [3.268, 3.181, 13.589], [3.877, 4.794, 12.623], [0.665, 4.779, 12.61], [1.287, 1.589, 16.416], [3.266, 1.578, 16.42], [3.87, 3.183, 15.466], [0.668, 3.182, 15.437], [6.464, 6.357, 13.582], [8.447, 6.361, 13.592], [9.049, 1.601, 12.619], [5.849, 1.594, 12.613], [6.453, 4.772, 16.402], [8.433, 4.77, 16.42], [9.064, 0.002, 15.463], [5.833, 0.013, 15.446], [6.441, 3.188, 13.578], [8.406, 3.182, 13.59], [9.056, 4.76, 12.614], [5.852, 4.769, 12.603], [6.456, 1.598, 16.409], [8.418, 1.591, 16.421], [9.058, 3.176, 15.445], [5.847, 3.174, 15.437], [1.268, 3.185, 19.232], [3.229, 3.182, 19.269], [3.873, 4.752, 18.282], [0.661, 4.772, 18.277], [1.277, 1.596, 22.081], [3.254, 1.599, 22.085], [3.874, 3.176, 21.115], [0.677, 3.185, 21.095], [1.29, 0.002, 19.233], [3.268, 6.363, 19.254], [3.877, 1.612, 18.288], [0.665, 1.597, 18.275], [1.287, 4.771, 22.081], [3.266, 4.76, 22.085], [3.87, 0.001, 21.131], [0.668, 6.364, 21.102], [6.464, 3.175, 19.247], [8.447, 3.179, 19.257], [9.049, 4.783, 18.284], [5.849, 4.776, 18.278], [6.453, 1.59, 22.067], [8.433, 1.588, 22.084], [9.064, 3.184, 21.128], [5.833, 3.195, 21.111], [6.441, 0.006, 19.243], [8.406, 6.364, 19.255], [9.056, 1.578, 18.279], [5.852, 1.587, 18.268], [6.456, 4.78, 22.074], [8.418, 4.773, 22.086], [9.058, 6.358, 21.11], [5.847, 6.356, 21.102]]}, "superlattice_after_relaxing": {"cell_A": [[10.362, 0.0, 0.0], [0.0, 6.364, 0.0], [0.0, 0.0, 23.012]], "symbols": ["Cd", "O", "Zn", "O", "Zn", "O", "Cd", "O", "Zn", "O", "Zn", "O", "Zn", "O", "Zn", "O", "Zn", "O", "Zn", "O", "Zn", "O", "Zn", "O", "Zn", "O", "Zn", "O", "Zn", "O", "Zn", "O", "Cd", "O", "Zn", "O", "Zn", "O", "Cd", "O", "Zn", "O", "Zn", "O", "Zn", "O", "Zn", "O", "Zn", "O", "Zn", "O", "Zn", "O", "Zn", "O", "Zn", "O", "Zn", "O", "Zn", "O", "Zn", "O", "Mg", "O", "Zn", "O", "Zn", "O", "Mg", "O", "Zn", "O", "Zn", "O", "Zn", "O", "Zn", "O", "Zn", "O", "Zn", "O", "Zn", "O", "Zn", "O", "Mg", "O", "Zn", "O", "Mg", "O", "Zn", "O", "Mg", "O", "Zn", "O", "Zn", "O", "Mg", "O", "Zn", "O", "Zn", "O", "Zn", "O", "Zn", "O", "Zn", "O", "Zn", "O", "Zn", "O", "Zn", "O", "Mg", "O", "Zn", "O", "Mg", "O", "Zn", "O"], "positions_A": [[1.209, -0.005, 1.966], [3.377, -0.008, 1.756], [3.918, 1.638, 0.898], [0.593, 1.726, 0.845], [1.231, 4.746, 4.915], [3.196, 4.674, 4.966], [3.918, 6.36, 3.829], [0.602, 6.362, 4.019], [1.286, 3.174, 1.955], [3.275, 3.167, 1.99], [3.917, 4.703, 0.914], [0.601, 4.625, 0.844], [1.23, 1.614, 4.915], [3.195, 1.68, 4.968], [3.841, 3.175, 3.886], [0.687, 3.18, 3.833], [6.515, 6.35, 1.933], [8.513, -0.008, 1.975], [9.001, 1.621, 0.963], [5.897, 1.596, 0.971], [6.502, 4.738, 4.888], [8.465, 4.742, 4.903], [8.986, -0.003, 3.905], [6.1, 6.36, 3.855], [6.449, 3.178, 2.013], [8.419, 3.18, 2.019], [9.01, 4.734, 0.953], [5.896, 4.75, 0.965], [6.503, 1.619, 4.887], [8.465, 1.617, 4.901], [9.075, 3.18, 3.87], [5.824, 3.178, 3.884], [1.244, 3.184, 7.9], [3.413, 3.183, 7.706], [3.916, 4.798, 6.77], [0.598, 4.88, 6.741], [1.214, 1.549, 10.785], [3.175, 1.466, 10.825], [3.943, 3.186, 9.785], [0.583, 3.189, 9.947], [1.294, 0.003, 7.793], [3.283, 0.001, 7.81], [3.917, 1.567, 6.771], [0.597, 1.489, 6.741], [1.213, 4.83, 10.783], [3.174, 4.907, 10.82], [3.836, 6.37, 9.706], [0.67, 6.372, 9.669], [6.506, 3.185, 7.761], [8.499, 3.184, 7.811], [9.008, 4.799, 6.792], [5.897, 4.781, 6.763], [6.497, 1.55, 10.714], [8.463, 1.563, 10.725], [8.969, 3.191, 9.735], [6.12, 3.189, 9.687], [6.443, 0.003, 7.807], [8.407, 0.002, 7.825], [9.008, 1.568, 6.791], [5.898, 1.587, 6.763], [6.498, 4.831, 10.711], [8.464, 4.818, 10.726], [9.058, 0.009, 9.676], [5.819, 6.372, 9.678], [1.27, 0.007, 13.605], [3.223, 0.005, 13.659], [3.862, 1.553, 12.647], [0.644, 1.575, 12.657], [1.266, 4.775, 16.414], [3.249, 4.778, 16.426], [3.872, 6.357, 15.481], [0.658, 0.003, 15.448], [1.281, 3.19, 13.562], [3.267, 3.19, 13.58], [3.86, 4.824, 12.642], [0.644, 4.805, 12.656], [1.279, 1.591, 16.413], [3.262, 1.583, 16.424], [3.864, 3.187, 15.462], [0.658, 3.181, 15.434], [6.449, 6.375, 13.572], [8.421, 6.374, 13.588], [9.04, 1.607, 12.605], [5.84, 1.604, 12.566], [6.448, 4.772, 16.394], [8.425, 4.773, 16.415], [9.047, 0.012, 15.457], [5.826, 0.022, 15.442], [6.425, 3.199, 13.541], [8.384, 3.192, 13.568], [9.041, 4.777, 12.607], [5.839, 4.787, 12.563], [6.448, 1.609, 16.408], [8.404, 1.601, 16.418], [9.045, 3.181, 15.428], [5.845, 3.177, 15.41], [1.268, 3.179, 19.196], [3.224, 3.178, 19.25], [3.874, 4.753, 18.284], [0.652, 4.769, 18.271], [1.276, 1.61, 22.047], [3.259, 1.613, 22.068], [3.87, 3.168, 21.08], [0.67, 3.179, 21.034], [1.28, -0.005, 19.231], [3.264, 6.359, 19.263], [3.875, 1.602, 18.29], [0.658, 1.588, 18.268], [1.289, 4.743, 22.048], [3.274, 4.729, 22.074], [3.865, -0.008, 21.144], [0.669, 6.356, 21.104], [6.46, 3.171, 19.252], [8.437, 3.177, 19.257], [9.039, 4.784, 18.286], [5.851, 4.78, 18.279], [6.452, 1.59, 22.079], [8.423, 1.588, 22.097], [9.066, 3.183, 21.13], [5.824, 3.19, 21.12], [6.438, 0.003, 19.262], [8.4, 6.363, 19.267], [9.047, 1.574, 18.278], [5.852, 1.578, 18.27], [6.453, 4.76, 22.099], [8.402, 4.765, 22.098], [9.055, 6.352, 21.128], [5.847, 6.343, 21.126]]}, "run_times": ["r²SCAN+rVV10 relaxation of a strained layer in VASP, 2 runs (32 atoms): 1,866 to 2,689 s each on 16 vCPUs (AMD EPYC, Intel Xeon).", "r²SCAN and HSE06 levels of a strained layer in VASP, 2 runs (32 atoms): 2,893 to 3,730 s each on 16 vCPUs (AMD EPYC, Intel Xeon).", "r²SCAN levels of a strained layer, without and with spin–orbit coupling, in VASP, 2 runs (32 atoms): 782 to 1,183 s each on 16 vCPUs (AMD EPYC).", "r²SCAN relaxation of the superlattice in VASP (128 atoms): 2,721 s on 60 vCPUs (Intel Xeon)."]}